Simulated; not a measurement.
{"formula": "V2Mo3Cr", "space_group": "Cmmm", "property": "orbital make-up of the electronic states", "method": {"name": "r²SCAN, with Löwdin's projections of the states", "program": "our DFT code", "known_error": "In our tests on 61 crystals, our DFT code and VASP agreed within 0.05 eV on a centre and 1 point on a share nine times in ten, but another choice of orbitals often changes a share by 10 to 60% of itself, and typically moves a centre by 0.1 eV, or by 0.3 for an early metal's d and 0.7 for a metal's p."}, "notes": ["Our DFT code projects the states on free atoms' orbitals, made orthogonal by Löwdin's method, and our own script averages over energy, so counts and shares are approximate.", "A shell's centre is the mean energy of the middle 80% of its filled states, over all its element's atoms, and its marks are the means around their 10% and 90% points. Its count includes its share of the bonds, so a formally empty shell has one too.", "Energies are from the Fermi level, and states are counted down to −17 eV. A shell may have gaps between its marks, so its centre is a mean and needn't be a level. Weight in a distant band can pull a mark far out, and the centre too.", "Densities of states are of both spins, and are converged to about 5%, except beside narrow peaks and in dips. Those at the Fermi level are averaged over about 0.1 eV, so beside a steep edge they take in its tail.", "The rest of the states lies in shells that aren't named, such as most elements' outer s, or in no orbital, as between the atoms. Most metals' empty p shells aren't projected on, so their neighbours' counts and shares take in part of that weight.", "The remaining notes are on the crystal's structure and ground state.", "r²SCAN puts the magnetic metals Cr, Fe and Co too low in energy beside many of their compounds, so one that has been made can seem unstable, most of all where that element is among its competing phases."], "structure": {"cell": {"a": 4.299, "b": 12.893, "c": 6.082}, "sites": [["V", "2a", 0, 0, 0], ["V", "2d", 0, 0, 0.5], ["V", "4i", 0, 0.3329, 0], ["Mo", "4l", 0, 0.5, 0.2523], ["Mo", "8n", 0, 0.1678, 0.2533], ["Cr", "4j", 0, 0.3334, 0.5]], "relaxed_in": "r²SCAN", "starting_structure": "a calculated one from the Alexandria database"}, "values": {"filled_shells": {"V 3d": {"electrons_per_atom": 3.9, "centre_eV": -1.79, "lower_mark_eV": -3.7, "upper_mark_eV": -0.5}, "Mo 4d": {"electrons_per_atom": 5.3, "centre_eV": -2.43, "lower_mark_eV": -4.1, "upper_mark_eV": -0.8}, "Cr 3d": {"electrons_per_atom": 5.1, "centre_eV": -1.98, "lower_mark_eV": -3.8, "upper_mark_eV": -0.7}}, "states_at_the_fermi_level_per_eV_per_atom": 0.52, "mean_states_per_eV_per_atom_in_ranges_from_the_fermi_level": {"−1.5 to 0 eV": 1.24, "−0.3 to 0 eV": 0.58, "0 to 0.3 eV": 0.51, "0 to 1.5 eV": 0.8}, "shares_at_the_fermi_level_percent": {"Mo 4d": 34, "V 3d": 33, "Cr 3d": 15, "the rest": 18}, "states_at_the_fermi_level_per_eV_per_atom_of_its_element": {"V 3d": 0.51, "Mo 4d": 0.35, "Cr 3d": 0.47}}, "ground_state": {"method": "r²SCAN", "program": "our DFT code", "energy_above_hull_meV_per_atom": 74, "magnetic_order": "none"}, "notes_on_the_results": {"notes": ["Within 1.5 eV of the Fermi level the density of states, per eV and atom and averaged over about 0.1 eV, is highest (1.77) at −0.85 eV. Within 1.5 eV of the Fermi level it is lowest (0.50) at +0.15 eV."]}, "run_times": {"this_property": ["Our DFT code, r²SCAN single point with density of states (12 atoms, 486 k-points, 2,816-point k-mesh for the density of states): 63 s on 16 vCPUs (Intel Xeon)."]}}